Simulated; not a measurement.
{"formula": "Ag2ZnSiSe4", "space_group": "I-4", "property": "point defect", "of": {"defect": "Si on Zn's site"}, "method": {"name": "r²SCAN supercell at one k-point, searched from several starting structures in PBEsol, corrected for its size, and set against HSE06's band edges", "program": "VASP 6.6.1, with our DFT code for the band edges and the permittivity, and pydefect 0.10.1 for the correction", "known_error": "This sort of defect wasn't checked systematically, but donors' levels deeper than 0.1 eV were 0.4 eV from measured ones on average, and anion vacancies' 0.6 eV; formation energies were 0.5 eV off for Schottky and Frenkel pairs, nearly all in halides, and a like calculation of neutral oxygen vacancies was 0.8 eV off."}, "notes": ["Charges from +2 to −2 were calculated, in a supercell of 48 atoms whose images lie 10.9 Å apart. There, at one mean-value k-point, away from Γ, VASP relaxed 18 defect structures with PBEsol, and then, with r²SCAN, the best at each charge that the defect held. A relaxation stops, often at its first step in the second functional, once it is predicted to gain under 4 meV more in the first or 8 meV in the second, and that gain is counted. One that runs out of steps may have up to 50 meV left. The size correction (after Kumagai and Oba) uses a static permittivity of 9.5 to 10.0 by axis.", "Only the nearest neighbours are listed, so longer bonds may be left out.", "The remaining notes are on the crystal's structure and ground state.", "r²SCAN puts Cu's and Ag's filled d levels too high, so such a compound's gap is typically 0.6 to 1.1 eV too narrow, and can close."], "caution": "Some of these results are doubtful; see the notes after them.", "values": {"host_band_gap_eV": 1.97, "stable_charges": [2, 0], "transition_levels": [{"charges": "+2/0", "above_valence_band_eV": 1.11, "below_conduction_band_eV": 0.86}], "formation_energy_with_fermi_level_at_valence_band_top_eV": {"+2": -0.45, "+1": 0.95, "0": 1.78, "-1": 4.14, "-2": 6.33}, "formation_energy_with_fermi_level_in_mid_gap_eV": 1.53, "growth_for_these_energies": {"favours_the_defect": "most", "chemical_potentials_from_elements_at_0_K_eV": {"Si": -0.49, "Zn": -1.16}, "in_equilibrium_with": ["the phases into which the crystal would decompose, in its place", "elemental Ag", "solid SiSe₂ (structure by analogy)"]}, "opposite_growth": {"chemical_potentials_from_elements_at_0_K_eV": {"Si": -1.58, "Zn": -1.7}, "in_equilibrium_with": ["the phases into which the crystal would decompose, in its place", "elemental Se", "solid ZnSe from the Materials Project", "solid Ag₈SiSe₆ from Alexandria"], "adds_to_formation_energy_eV": 0.54}, "capture_of_a_carrier": {"charge_before": 1, "captures": "electron", "zero_phonon_line_eV": 1.14, "relaxation_energy_eV": 1.06, "mean_phonon_energy_meV": null, "huang_rhys_factor": null, "classical_barrier_to_nonradiative_capture_eV": null, "emission_peak_if_radiative_eV": null, "emission_width_at_300_K_eV": null}}, "structure": {"cell": {"a": 5.981, "c": 10.79}, "sites": [["Ag", "2a", 0, 0, 0], ["Ag", "2c", 0, 0.5, 0.25], ["Zn", "2b", 0, 0, 0.5], ["Si", "2d", 0, 0.5, 0.75], ["Se", "8g", 0.2096, 0.2645, 0.6295]], "relaxed_in": "r²SCAN", "starting_structure": "a calculated one, made by putting other elements into a structure from the Materials Project or the Crystallography Open Database and relaxing it with the learned potential PET-OMat"}, "ground_state": {"method": "r²SCAN", "program": "our DFT code", "energy_above_hull_meV_per_atom": 6, "magnetic_order": "none"}, "notes_on_the_results": {"notes": ["Aligned by the mean electrostatic potential, HSE06's valence-band top lies 0.38 eV below r²SCAN's, and its conduction-band bottom 0.21 eV above r²SCAN's, whose gap is 1.38 eV with the supercell's settings. Unless it is said below, a deep level stays put while those edges move, so its depth changes by that edge's shift.", "The level (+2/0) takes more than one electron at once (negative U), and there the charge +1 lies 0.28 eV higher. No negative state was found to be stable in the gap (though the crossing (0/−1) lies only 0.39 eV inside the conduction band).", "At a charge of +2, it has 4 Se at 2.33 Å, where Zn had 4 Se at 2.45 Å. At a charge of 0, it has 3 Se at 2.47 to 2.52 Å and 2 Ag at 2.61 to 2.82 Å, where Zn had 4 Se at 2.45 Å (of which 1 Se is now 3.90 Å away), and lies 1.7 Å off the site.", "At a charge of −2 it or the atoms near it can rearrange, but the best such structure that was found misses being stable by 0.60 eV where it comes nearest: it has 4 Se at 2.40 to 2.76 Å and 1 Ag at 2.47 Å, where Zn had 4 Se at 2.45 Å, and lies 1.0 Å off the site, and one Ag atom has moved 1.3 Å off its site.", "These energies put the crystal 6 meV per atom above its competing phases of other formulas, which is within the functional's error, so it is taken as level with them, which narrows the chemical potentials' range or fixes them.", "At a charge of +1 the defect can capture an electron from the conduction-band bottom, which frees 1.14 eV. The atoms then rearrange, by 12.8 amu^½ Å in mass-weighted distance, and give 1.06 eV to phonons, so the emission peaks at 0.08 eV. Of that relaxation, 0.07 eV is the correction for the cell's size, mostly for the ions' polarisation beyond it. The motion and its forces are only those within the cell. An atom moves by 1.5 Å or more, so that distance is too long if a like site lies nearer. By the forces that set off that motion, the phonons' mean energy is 13 meV, and so the Huang–Rhys factor is 79. That makes the band 0.28 eV wide at half its height in the cold, and 0.56 eV at 300 K. The two states' parabolas cross 0.00 eV up, which is the classical barrier to capture without light. Any error in HSE06's gap passes into these energies. This capture is at the level (+1/0), 0.83 eV above the valence-band top and 1.14 eV below the conduction-band bottom. That isn't among the levels above, since the state at a charge of +1 misses being stable by 0.28 eV where it comes nearest. In that state, with one unpaired electron and 75% of the atoms' spin on one Si and four Se, it has 4 Se at 2.47 Å, where Zn had 4 Se at 2.45 Å. One pair of parabolas doesn't describe so long a move, so the phonons' energy, the Huang–Rhys factor and the barrier can't be trusted. By these energies so much of what the capture frees goes to phonons that it would hardly give light, so its peak and width are only for information. In our tests in GaN, this method's emission peaks were 0.15 to 0.9 eV too low.", "These further numbers aren't settled. At a charge of +1 the search for a trapped electron found one that is bound by 0.48 eV, but only 15% of it lies on its leading atom. The distortion that traps the electron costs 0.46 eV, so that its light would peak at 1.02 eV.", "With the Fermi level less than 0.22 eV above the valence-band top its energy is below zero, so it would form until it had pushed the Fermi level back."]}, "run_times": {"this_property": ["Our DFT code, r²SCAN single point (8 atoms, 4×4×4 k-mesh): 10 s on 4 vCPUs (AMD EPYC).", "Our DFT code, HSE06 single point with band energies (8 atoms, 75 k-points, bands at 2 k-points): 57 s on 16 vCPUs (AMD EPYC).", "Our DFT code, r²SCAN single point with band energies (8 atoms, 5×5×5 k-mesh, bands at 4 k-points): 11 s on 4 vCPUs (AMD EPYC).", "Our DFT code, r²SCAN DFPT Γ-point phonons, permittivity and Born charges with their ground state (8 atoms, 128 k-points, further k-points of its own for the field's response): 70 s on 16 vCPUs (AMD EPYC).", "pydefect, finite-size charge corrections, 21 runs: 1 to 2 s each on 4 vCPUs, summing to 39 s.", "Its runs, timed or not, include those on the perfect crystal, and any on an element, but not those behind its hull of competing phases."]}}